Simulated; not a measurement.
{"title": "Selective deposition: binding and first reactions of Ru(dmbd)(CO)₃ [tricarbonyl(2,3-dimethylbutadiene)ruthenium] on β-Si₃N₄(0001) with 6.0 OH and 6.0 NH per nm²", "notation": "A star marks what is bound to the surface. ·H marks a molecule or ligand that has taken up a hydrogen. dmbd is 2,3-dimethylbutadiene and CO is carbonyl.", "series": [{"series": "Selective deposition: Ru(dmbd)(CO)₃ [tricarbonyl(2,3-dimethylbutadiene)ruthenium] on each surface", "what_changes": "the surface"}, {"series": "Selective deposition: each precursor on β-Si₃N₄(0001) with 6.0 OH and 6.0 NH per nm²", "what_changes": "the precursor"}], "method": {"slab": "The slab was cut from the bulk crystal, with five atomic planes. Its lowest layers are held at the bulk's places, and their cut bonds are capped with H. Its top was annealed with the learned potential PET-MAD-S 1.6, and r²SCAN+rVV10 then chose among several forms. For this record DFT relaxed all but the 60 held atoms of the slab's 150 (Si₄₅N₆₀H₃₆O₉), in a periodic cell of 13.16 by 13.16 Å at 120° (1.50 nm²) that is 30 Å high.", "dft": "Plane-wave PAW DFT, with a cutoff of 540 eV (around which the plane waves fade out), the Γ point alone, Gaussian smearing of 0.01 eV and a dipole correction. Each gas is one molecule in a box, at the same cutoff. Structures were converged on r²SCAN+rVV10's own forces, to 0.03 eV/Å unless a doubt says otherwise, by our optimiser, in which a learned potential only chooses the next point. Each energy is then a single point with a search for lower electronic states, magnetic ones included. The values in HSE06-D3(BJ), optB88-vdW, rev-vdW-DF2 and ωB97M-V are such single points on r²SCAN+rVV10's structures, and not those methods' own minima or saddles.", "search_for_poses": "Poses of the whole molecule were proposed by the learned potential PET-MAD-S 1.6.0 and another learned potential, from 240 starts and by brief heating. DFT relaxed 7 of the lowest. The bound state is the lowest that stayed whole, of those and of the reactions' own starts, and a lower one may exist.", "search_for_reactions": "The sorts of reaction were chosen by rule, from the molecule's groups and the face's sites. Each was searched with the potential PET-MAD (PET-MAD-S 1.6, learned from r²SCAN without spin), with D3(BJ) added, from many docked starts at a few sites of each kind and from the lowest poses, by climbing from half-made bonds and by driving them. A second search with a learned potential proposed further paths. DFT followed the likeliest paths of the likeliest sorts, going by their tops and by how firmly their products are held. A product is its own path's, and a lower one may lie at another site. A saddle has a negative curvature in DFT, and was followed down on both sides. No barrier was searched for between the gas, the bound state and a path's own start. A lower path, or another reaction altogether, may exist.", "warnings": "The optimiser's points go through the program's interface for dynamics, which can warn of a trajectory's energy whenever the search jumps to an unrelated structure. A real change of electronic state at a given structure shows against its single point, and is then listed as a doubt.", "states": "All of these are r²SCAN+rVV10's, unless a key names another method. An atom's number is its place in the cell, and a bonded neighbour is any atom within about 1.3 times the sum of the covalent radii, which at a saddle can be a mere contact. Energies count from the surface before the step, with any arriving gas far away. An imaginary wavenumber is from DFT's curvature along a direction that the optimiser's model gave, so its size is a lower limit. A slab's gap and edges are those of the whole thin slab at its k-points, surface states and underside included, so they aren't the material's own. Where a molecule has no bound empty level, its LUMO is a state of its box. The dipole is the whole cell's, and is positive where its positive end is on top. Lists of vibrations hold the other atoms still, and so can give a smaller imaginary one. Positions are those of the molecule and the atoms that hold it, with the vacuum along +z."}, "known_errors": ["This method's transition states missed our check against measurements: r²SCAN+rVV10 put 18 of 19, mostly of small molecules on silicon and metals, lower against the gas than experiments do, and was off by 0.38 eV on average (76% of their mean size, or 3.7 decades in a rate at 250 °C), and rev-vdW-DF2 by 0.30 eV (59%). A second check judged r²SCAN+rVV10's mean errors by pass marks that we fixed beforehand. Its measurements are mostly of small molecules, and its desorptions mostly of weakly bound ones, near 200 K. The 55 free-energy barriers to desorption from metals were 22% off, mostly too high, which passes, but is no better than guessing one value for all (rev-vdW-DF2 was 30% off, mostly too low, and misses). Without Au and Ag r²SCAN+rVV10's error is 32%, which would miss. The 31 on bare oxides and graphite were 18% off, which passes (rev-vdW-DF2 was 29% off, and misses). The 20 prefactors of desorption were 1.5 decades off, mostly too high, which only just passes, but is no better than guessing one value for all. The 16 free-energy barriers to a first reaction on metals were 26% off, mostly too low, which misses (rev-vdW-DF2 was 26% off, mostly too low, and misses). The 14 free-energy barriers to a layer's decomposition on metals were 51% off, mostly too high, which misses, and is no better than guessing one value for all (rev-vdW-DF2 was 50% off, and misses). The worst was four times too high, in a perfect layer that left its fragments no free site, and 3 more layers gave no value. The 10 chances that a precursor reacts at a collision were 4.2 decades off, too high in 8, which misses, and is no better than guessing one value for all (rev-vdW-DF2 was 4.0 decades off, too high in 8, and misses). About half of those references are our estimates from the dose that saturates a face, whereas the calculation is for its best site. The 12 chances that H₂ or CH₄ reacts at a collision with a metal were 1.6 decades off, too high in 12, which passes (rev-vdW-DF2 was 1.0 decades off, too high in 10, and passes). The 43 full layers' densities were 27% off, which misses. On metals the outcome was right for 42 of 43 molecules that react on heating, and 18 of 27 that leave whole, which misses. Another 5 of its slowest cases hadn't ended. No rate was checked for a precursor of Mo, Ru or Hf, on a native oxide, or for any precursor on a layer.", "In r²SCAN+rVV10, 39 bound states moved by 0.02 eV on average (1% of the binding), and by 0.2 eV at most. The tops of 34 fastest reactions moved by 0.11 eV (11% of the barrier): four were lower by 0.1 to 0.5 eV, and three were higher, the worst by 0.8 and 1.2 eV. Once a slower reaction's top fell by 0.5 eV, which made it the fastest. Both searches share their potentials and their rules for sites, so they can miss the same path.", "Outside the rates, energies are electronic ones, extrapolated to no smearing, with no zero-point, thermal or entropy terms and no spin–orbit coupling. They hold for this slab and coverage, and the slab's size wasn't varied for this case.", "The face is one ideal slab, without steps, defects or impurities other than any that its description names, and it carries one such molecule in each cell.", "These are calculated steps on ideal slabs, and no forecast of whether or where a film grows, even where the methods agree. A rule that we built on such steps called 22 of 50 published cases of selective deposition rightly (44%), where always saying “no selectivity” gets 25.", "The hydroxylated Si₃N₄ slab isn't in its lowest form. The values here count from the slab as it was prepared, unless they say otherwise."], "binding": {"value": {"quantity": "adsorption energy, which is negative where it binds. With its sign turned it's the barrier to desorption, if none lies in the way of adsorption", "eV": {"r²SCAN+rVV10": -0.69, "HSE06-D3(BJ)": -0.68, "optB88-vdW": -0.79, "rev-vdW-DF2": -0.54, "ωB97M-V": -0.71}, "agreement": "The slab's 5 methods with dispersion agree on the sign, and span 0.25 eV, or 36% of r²SCAN+rVV10's value."}, "relaxed_poses_above_the_lowest_in_r²SCAN+rVV10_eV": "0.00, 0.00, 0.00, 0.01, 0.02, 0.06, 0.11. These are the relaxations' own energies, before any search for a lower magnetic state.", "held_by": "1 hydrogen bond between its O and the face's H", "shortest_distances_Å": {"its O to the face's H": 2.27}, "states": {"the surface alone": {"bonded_neighbours_Å": {"H143": "O140 0.97", "H150": "O147 0.97"}, "bader_charges_e": {"H143": 0.61, "H150": 0.61}, "gap_eV": {"r²SCAN+rVV10": 4.69, "HSE06-D3(BJ)": 5.07}, "band_edges_from_the_vacuum_eV": {"r²SCAN+rVV10": {"highest_filled": -6.61, "lowest_empty": -1.92}, "HSE06-D3(BJ)": {"highest_filled": -7.25, "lowest_empty": -2.17}}, "dipole_e_Å": -1.2}, "the free molecule": {"bonded_neighbours_Å": {"Ru151": "C170 1.91, C168 1.91, C172 1.91, C157 2.20, C152 2.20, C155 2.21, C153 2.21", "O169": "C168 1.15"}, "bader_charges_e": {"Ru151": 0.87, "O169": -1.19}, "homo_lumo_gap_eV": {"r²SCAN+rVV10": 4.22, "HSE06-D3(BJ)": 5.02}}, "the bound molecule": {"bonded_neighbours_Å": {"H143": "O140 0.96", "H150": "O147 0.97", "Ru151": "C168 1.90, C170 1.91, C172 1.91, C152 2.20, C157 2.20, C153 2.23, C155 2.24", "O169": "C168 1.15"}, "bader_charges_e": {"H143": 0.62, "H150": 0.61, "Ru151": 0.87, "O169": -1.23, "sum over the atoms from the gas": 0.0}, "gap_eV": {"r²SCAN+rVV10": 4.04, "HSE06-D3(BJ)": 4.33}, "dipole_e_Å": -0.89}}, "vibrations": {"method": "r²SCAN+rVV10, harmonic, with imaginary wavenumbers written as negative", "moving_atoms": "C9H10O3Ru", "zero_point_energy_less_the_reactants_eV": 0.02, "wavenumbers_per_cm": [3192, 3191, 3139, 3132, 3113, 3110, 3095, 3089, 3015, 3013, 2089, 2028, 1981, 1510, 1503, 1492, 1482, 1465, 1462, 1437, 1407, 1400, 1351, 1277, 1205, 1045, 1043, 1023, 1006, 1004, 951, 937, 925, 825, 795, 730, 621, 596, 575, 539, 512, 510, 495, 481, 462, 459, 452, 449, 431, 400, 385, 359, 336, 200, 193, 168, 162, 119, 107, 101, 99, 89, 67, 60, 55, 34, 26, 20, 13]}, "positions_Å": "O140 -2.31 1.10 14.34; H143 -1.37 1.15 14.56; O147 0.17 -2.51 14.31; H150 -0.52 -1.83 14.29; Ru151 2.25 -0.98 17.71; C152 0.94 -2.07 19.10; C153 1.46 -3.02 18.16; C154 0.55 -3.85 17.31; C155 2.88 -3.10 18.07; C156 3.57 -4.04 17.13; C157 3.62 -2.22 18.92; H158 -0.13 -1.90 19.07; H159 1.36 -2.00 20.09; H160 -0.42 -3.36 17.18; H161 0.96 -4.06 16.32; H162 0.37 -4.81 17.81; H163 3.02 -4.20 16.20; H164 3.69 -5.01 17.62; H165 4.56 -3.67 16.88; H166 4.69 -2.17 18.74; H167 3.34 -2.11 19.96; C168 0.81 -0.40 16.63; O169 -0.10 -0.04 16.01; C170 3.57 -0.49 16.42; O171 4.36 -0.14 15.66; C172 2.41 0.57 18.82; O173 2.50 1.46 19.52"}, "reactions": [{"sort": "loss of its CO to the gas", "equation": "Ru(dmbd)(CO)₃ → Ru(dmbd)(CO)₂* + CO", "reacting_bonds": {"where_the_path's_search_began": "at an OH bonded to one Si", "bonds_to_form": ["Ru151–O133"], "bonds_to_break": ["Ru151–C170"]}, "outcome": "One saddle was found on the path.", "values": [{"quantity": "barrier, from the bound molecule to the highest saddle", "eV": {"r²SCAN+rVV10": 1.55, "HSE06-D3(BJ)": 1.58, "optB88-vdW": 1.48, "rev-vdW-DF2": 1.56, "ωB97M-V": 1.46}, "agreement": "The slab's 5 methods with dispersion span 0.12 eV, or 8% of r²SCAN+rVV10's value."}, {"quantity": "energy of the highest saddle, from the reactants apart", "eV": {"r²SCAN+rVV10": 0.86, "HSE06-D3(BJ)": 0.9, "optB88-vdW": 0.69, "rev-vdW-DF2": 1.02, "ωB97M-V": 0.75}, "agreement": "The slab's 5 methods with dispersion agree on the sign, and span 0.33 eV, or 38% of r²SCAN+rVV10's value."}, {"quantity": "reaction energy with all the products on the surface, from the reactants apart", "eV": {"r²SCAN+rVV10": 0.67, "HSE06-D3(BJ)": 0.62, "optB88-vdW": 0.51, "rev-vdW-DF2": 0.86, "ωB97M-V": 0.36}, "agreement": "The slab's 5 methods with dispersion agree on the sign, and span 0.50 eV, or 75% of r²SCAN+rVV10's value."}, {"quantity": "reaction energy with the by-product in the gas, from the reactants apart", "eV": {"r²SCAN+rVV10": 0.83, "HSE06-D3(BJ)": 0.8, "optB88-vdW": 0.7, "rev-vdW-DF2": 0.98, "ωB97M-V": 0.56}, "agreement": "The slab's 5 methods with dispersion agree on the sign, and span 0.42 eV, or 51% of r²SCAN+rVV10's value."}, {"quantity": "desorption energy of the by-product, which includes the surface's relaxation afterwards, with no barrier searched for", "eV": {"r²SCAN+rVV10": 0.16, "HSE06-D3(BJ)": 0.17, "optB88-vdW": 0.19, "rev-vdW-DF2": 0.12, "ωB97M-V": 0.2}, "agreement": "The slab's 5 methods with dispersion agree on the sign, and span 0.08 eV, or 50% of r²SCAN+rVV10's value."}], "notes": ["Where two minima follow each other on the path, the saddle between them wasn't located. They can differ in conformation or in bonding."], "states": [{"state": "the path's start", "is": "a minimum", "energy_eV": -0.6, "lengths_Å": {"Ru151–O133": 4.39, "Ru151–C170": 1.9}, "bonded_neighbours_Å": {"O133": "H136 0.97, Si85 1.63", "Ru151": "C170 1.90, C168 1.91, C172 1.92, C152 2.20, C153 2.21, C157 2.21, C155 2.22", "C170": "O171 1.15, Ru151 1.90"}, "bader_charges_e": {"O133": -1.46, "Ru151": 0.87, "C170": 0.96, "sum over the atoms from the gas": 0.0}, "gap_eV": {"r²SCAN+rVV10": 4.13, "HSE06-D3(BJ)": 4.27}, "dipole_e_Å": -0.83}, {"state": "intermediate 1", "is": "a minimum", "energy_eV": -0.48, "lengths_Å": {"Ru151–O133": 3.81, "Ru151–C170": 1.92}}, {"state": "the saddle", "is": "a saddle", "energy_eV": 0.86, "lengths_Å": {"Ru151–O133": 2.63, "Ru151–C170": 2.64}, "angles_deg": {"C170–Ru151–O133": 69}, "imaginary_wavenumber_per_cm": 75, "bonded_neighbours_Å": {"O133": "H136 0.98, Si85 1.64", "Ru151": "C172 1.86, C168 1.88, C152 2.10, C153 2.23, C157 2.24, C155 2.28", "C170": "O171 1.14"}, "bader_charges_e": {"O133": -1.48, "Ru151": 0.85, "C170": 1.11}, "gap_eV": {"r²SCAN+rVV10": 2.56, "HSE06-D3(BJ)": 3.38}, "dipole_e_Å": -0.8}, {"state": "the path's end", "is": "a minimum", "energy_eV": 0.67, "lengths_Å": {"Ru151–O133": 2.38, "Ru151–C170": 4.58}, "bonded_neighbours_Å": {"O133": "H136 0.99, Si85 1.65, Ru151 2.38", "Ru151": "C172 1.86, C168 1.88, C152 2.10, C153 2.20, C157 2.22, C155 2.24, O133 2.38", "C170": "O171 1.13"}, "bader_charges_e": {"O133": -1.47, "Ru151": 0.83, "C170": 1.23}, "gap_eV": {"r²SCAN+rVV10": 3.13, "HSE06-D3(BJ)": 3.87}, "dipole_e_Å": -0.94}, {"state": "the surface after the step", "is": "a minimum", "lengths_Å": {"Ru151–O133": 2.35}, "bonded_neighbours_Å": {"O133": "H136 0.99, Si85 1.65, Ru151 2.35", "Ru151": "C168 1.86, C172 1.87, C152 2.10, C153 2.19, C157 2.22, C155 2.25, O133 2.35"}, "bader_charges_e": {"O133": -1.47, "Ru151": 0.85}, "gap_eV": {"r²SCAN+rVV10": 3.17, "HSE06-D3(BJ)": 3.98}, "band_edges_from_the_vacuum_eV": {"r²SCAN+rVV10": {"highest_filled": -5.38, "lowest_empty": -2.21}, "HSE06-D3(BJ)": {"highest_filled": -5.85, "lowest_empty": -1.86}}, "dipole_e_Å": -0.92}, {"state": "the leaving gas", "is": "a molecule of CO", "bonded_neighbours_Å": {"C170": "O171 1.13"}, "bader_charges_e": {"C170": 1.21}, "homo_lumo_gap_eV": {"r²SCAN+rVV10": 7.82, "HSE06-D3(BJ)": 9.19}}], "vibrations_at_its_top": {"method": "r²SCAN+rVV10, harmonic, with imaginary wavenumbers written as negative", "moving_atoms": "C9H10O3Ru", "zero_point_energy_less_the_reactants_eV": -0.03, "wavenumbers_per_cm": [3189, 3157, 3133, 3124, 3108, 3091, 3080, 3079, 3025, 3013, 2094, 2018, 1951, 1511, 1508, 1494, 1485, 1472, 1464, 1439, 1404, 1392, 1350, 1271, 1202, 1052, 1033, 1031, 1017, 996, 994, 928, 913, 861, 784, 727, 628, 587, 578, 543, 534, 510, 491, 474, 461, 441, 414, 400, 344, 323, 266, 223, 193, 188, 171, 144, 124, 118, 109, 99, 87, 78, 65, 59, 48, 40, 29, 24, -84]}, "positions_Å": {"the saddle": "Si85 1.53 2.22 13.01; O133 2.03 1.35 14.31; H136 1.91 0.40 14.16; Ru151 3.32 1.31 16.61; C152 3.64 0.89 18.64; C153 2.29 1.42 18.59; C154 1.90 2.59 19.43; C155 1.41 0.73 17.71; C156 0.03 1.23 17.40; C157 1.91 -0.39 16.99; H158 4.36 1.49 19.18; H159 3.80 -0.18 18.77; H160 2.74 3.28 19.55; H161 1.06 3.16 19.02; H162 1.61 2.25 20.43; H163 -0.09 2.30 17.55; H164 -0.69 0.72 18.05; H165 -0.24 0.99 16.37; H166 1.27 -0.81 16.22; H167 2.54 -1.13 17.48; C168 4.60 2.68 16.68; O169 5.46 3.44 16.80; C170 1.97 3.56 16.32; O171 2.08 4.58 16.82; C172 4.57 0.09 15.98; O173 5.38 -0.74 15.92", "the surface after the step": "Si85 1.54 2.23 13.00; O133 2.02 1.33 14.31; H136 1.88 0.38 14.11; Ru151 3.21 1.30 16.33; C152 3.38 1.53 18.41; C153 2.18 2.24 18.02; C154 2.00 3.71 18.30; C155 1.21 1.46 17.35; C156 -0.01 2.10 16.76; C157 1.52 0.09 17.10; H158 4.19 2.13 18.81; H159 3.29 0.57 18.92; H160 2.97 4.20 18.40; H161 1.44 4.22 17.52; H162 1.46 3.85 19.24; H163 0.22 2.98 16.16; H164 -0.68 2.42 17.56; H165 -0.56 1.38 16.15; H166 0.85 -0.45 16.43; H167 1.95 -0.53 17.88; C168 4.57 2.56 16.15; O169 5.53 3.22 16.19; C172 4.44 -0.09 16.10; O173 5.28 -0.88 16.20"}}, {"sort": "addition of the face's O–H to its dmbd ligand and its Ru", "equation": "O–H* + Ru(dmbd)(CO)₃ → O–Ru(CO)₃(dmbd·H)*", "reacting_bonds": {"where_the_path's_search_began": "at an OH bonded to one Si, with that group's own hydrogen", "bonds_to_form": ["H136–C152", "Ru151–O133"], "bonds_to_break": ["O133–H136"], "bonds_free_to_break_or_stay": ["Ru151–C152"]}, "outcome": "Two saddles were found on the path.", "doubts": ["Some of these results are doubtful; see the notes after them."], "values": [{"quantity": "barrier, from the bound molecule to the highest saddle", "eV": {"r²SCAN+rVV10": 1.23, "HSE06-D3(BJ)": 1.26, "optB88-vdW": 1.18, "rev-vdW-DF2": 1.18, "ωB97M-V": 1.23}, "agreement": "The slab's 5 methods with dispersion span 0.08 eV, or 7% of r²SCAN+rVV10's value."}, {"quantity": "energy of the highest saddle, from the reactants apart", "eV": {"r²SCAN+rVV10": 0.54, "HSE06-D3(BJ)": 0.58, "optB88-vdW": 0.38, "rev-vdW-DF2": 0.64, "ωB97M-V": 0.52}, "agreement": "The slab's 5 methods with dispersion agree on the sign, and span 0.26 eV, or 48% of r²SCAN+rVV10's value."}, {"quantity": "reaction energy with all the products on the surface, from the reactants apart", "eV": {"r²SCAN+rVV10": -0.49, "HSE06-D3(BJ)": -0.39, "optB88-vdW": -0.62, "rev-vdW-DF2": -0.29, "ωB97M-V": -0.5}, "agreement": "The slab's 5 methods with dispersion agree on the sign, and span 0.33 eV, or 67% of r²SCAN+rVV10's value."}], "notes": ["Where two minima follow each other on the path, the saddle between them wasn't located. They can differ in conformation or in bonding."], "states": [{"state": "saddle 2", "is": "a saddle", "energy_eV": 0.54, "lengths_Å": {"H136–C152": 1.12, "Ru151–O133": 2.87, "O133–H136": 2.04, "Ru151–C152": 2.59}, "angles_deg": {"O133–H136–C152": 154, "Ru151–C152–H136": 56, "H136–O133–Ru151": 49, "C152–Ru151–O133": 68}, "imaginary_wavenumber_per_cm": 43, "bonded_neighbours_Å": {"O133": "Si85 1.59", "H136": "C152 1.12", "Ru151": "C170 1.82, C168 1.94, C172 1.95, C157 2.22, C153 2.22, C155 2.24", "C152": "H158 1.09, H159 1.10, H136 1.12, C153 1.50"}, "bader_charges_e": {"O133": -1.55, "H136": 0.03, "Ru151": 0.98, "C152": -0.03, "sum over the atoms from the gas": 0.8}, "gap_eV": {"r²SCAN+rVV10": 1.89, "HSE06-D3(BJ)": 2.96}, "dipole_e_Å": 0.28}, {"state": "the path's end", "is": "a minimum", "energy_eV": -0.49, "lengths_Å": {"H136–C152": 1.08, "Ru151–O133": 2.16, "O133–H136": 2.55, "Ru151–C152": 3.19}, "bonded_neighbours_Å": {"O133": "Si85 1.61, Ru151 2.16", "H136": "C152 1.08", "Ru151": "C170 1.85, C172 1.94, C168 1.94, C157 2.24, C155 2.29, C153 2.32, O133 2.16", "C152": "H136 1.08, H158 1.09, H159 1.10, C153 1.50"}, "bader_charges_e": {"O133": -1.5, "H136": 0.03, "Ru151": 1.06, "C152": 0.06, "sum over the atoms from the gas": 0.7}, "gap_eV": {"r²SCAN+rVV10": 3.19, "HSE06-D3(BJ)": 4.3}, "dipole_e_Å": -0.33}], "notes_on_the_results": {"doubts": ["At saddle 2 none of the step's own bonds is clearly forming or breaking: each is either well beyond a bond's length or little changed by the unstable mode, in which H159 moves most. So it's either a very loose saddle or that of another motion on the way, such as a group's turning. Values that rest on it are this path's, and a better path may lie lower."]}}], "other_sorts_that_were_searched": [{"sort": "addition of the face's N–H to its dmbd ligand and its Ru", "equation": "N–H* + Ru(dmbd)(CO)₃ → N–Ru(CO)₃(dmbd·H)*", "outcome": "The potential ranked it behind those above, so DFT didn't follow it."}], "rates": {"about": "Rates are by transition-state theory, from each named method's energies on r²SCAN+rVV10's structures, with a value for each temperature. The spread is the range of the methods' logarithms. rev-vdW-DF2 and optB88-vdW are close kin, so their agreement shows little. Gases are ideal, with their translation, rigid rotation, symmetry number and spin. Calculated vibrations are r²SCAN+rVV10's harmonic ones, of the whole molecule and of the surface's light atoms that it engages. A small imaginary one counts as real, and any under 50 cm⁻¹ is raised to that. Estimated vibrations come from a rule of ours, which turns a gas's rigid motions into soft vibrations and is fitted to calculated ones, so their prefactors are only typical ones. On 919 calculated states, most of them outside that fit, it misses the free energy's thermal part by 12% on average (about 13-fold in a rate at 280 °C), and by far more with bulky ligands, so it's shifted to match a like calculated state where there is one. Every site is taken to cover 0.2 nm², to match the calculated one, to ignore its neighbours and to trap each molecule that strikes it while it's empty. Desorption follows from that by detailed balance. “At once” marks a constant over kT/h, about 10¹³ s⁻¹, where this theory fails and no spread is given. A reaction's rate is how fast an unreacted site is converted for good, if that were its only reaction. A product can fall back until its by-product leaves, or until a further step uses it up, which is assumed to take a second. Only the time that a site spends unreacted is counted, so a rate can exceed that step's. The rate includes the wait for a molecule, so it can't exceed the collisions, and methods that all reach that limit may still differ on the barrier. Tunnelling, other conformers and a weakly bound molecule's free gliding are left out, so the spread isn't the whole error. These are single steps on an ideal face, and not rates of growth.", "celsius": [150, 250, 350, 450], "gas_pressure_Pa": 10, "log10_collisions_with_a_site_per_second": [4.2, 4.1, 4.1, 4.1], "the_whole_molecule": {"vibrations": "calculated", "entropy_of_adsorption_J_per_mol_K_at_250_C_and_1_bar": -198, "desorption": {"log10_prefactor_per_second_at_250_C": 18.3, "arrhenius_activation_energy_eV_at_250_C": {"r²SCAN+rVV10": 0.58, "optB88-vdW": 0.68, "HSE06-D3(BJ)": 0.57, "ωB97M-V": 0.6}, "log10_rate_constant_per_second": {"r²SCAN+rVV10": [11.4, 12.7, "at once", "at once"], "rev-vdW-DF2": ["at once", "at once", "at once", "at once"], "optB88-vdW": [10.1, 11.7, 12.8, "at once"], "HSE06-D3(BJ)": [11.5, 12.8, "at once", "at once"], "ωB97M-V": [11.1, 12.5, "at once", "at once"]}}, "log10_share_of_sites_taken_if_it_did_not_react": {"r²SCAN+rVV10": [-7.2, -8.6, -9.5, -10.1], "rev-vdW-DF2": [-9.0, -10.0, -10.7, -11.2], "optB88-vdW": [-5.9, -7.6, -8.6, -9.4], "HSE06-D3(BJ)": [-7.3, -8.7, -9.6, -10.2], "ωB97M-V": [-6.9, -8.4, -9.3, -10.0], "spread": [3.1, 2.4, 2.1, 1.8]}}, "reactions": [{"equation": "Ru(dmbd)(CO)₃ → Ru(dmbd)(CO)₂* + CO", "vibrations": "calculated and estimated", "over_its_transition_state_from_the_bound_molecule": {"log10_prefactor_per_second_at_250_C": 13.4, "arrhenius_activation_energy_eV_at_250_C": {"r²SCAN+rVV10": 1.53, "rev-vdW-DF2": 1.54, "optB88-vdW": 1.46, "HSE06-D3(BJ)": 1.56, "ωB97M-V": 1.44}, "log10_rate_constant_per_second": {"r²SCAN+rVV10": [-4.8, -1.3, 1.1, 2.8], "rev-vdW-DF2": [-4.9, -1.4, 1.0, 2.7], "optB88-vdW": [-4.0, -0.6, 1.6, 3.3], "HSE06-D3(BJ)": [-5.2, -1.6, 0.8, 2.6], "ωB97M-V": [-3.7, -0.4, 1.8, 3.4], "spread": [1.5, 1.2, 1.0, 0.8]}}, "log10_reverse_rate_constant_per_second": {"r²SCAN+rVV10": [10.3, 10.8, 11.2, 11.5], "rev-vdW-DF2": [10.7, 11.1, 11.5, 11.7], "optB88-vdW": [10.5, 11.0, 11.3, 11.6], "HSE06-D3(BJ)": [9.3, 10.0, 10.5, 10.9], "ωB97M-V": [7.9, 8.9, 9.6, 10.1], "spread": [2.8, 2.2, 1.9, 1.6]}, "desorption_of_its_by_product": {"log10_prefactor_per_second_at_250_C": 13.2, "arrhenius_activation_energy_eV_at_250_C": {"r²SCAN+rVV10": 0.13, "rev-vdW-DF2": 0.08, "optB88-vdW": 0.15, "HSE06-D3(BJ)": 0.14, "ωB97M-V": 0.16}, "log10_rate_constant_per_second": {"r²SCAN+rVV10": [11.7, 12.0, 12.2, 12.3], "rev-vdW-DF2": [12.2, 12.4, 12.5, 12.6], "optB88-vdW": [11.4, 11.7, 12.0, 12.1], "HSE06-D3(BJ)": [11.5, 11.9, 12.1, 12.2], "ωB97M-V": [11.3, 11.6, 11.9, 12.1], "spread": [0.9, 0.8, 0.6, 0.5]}}, "log10_chance_that_a_colliding_molecule_reacts_before_it_leaves": {"r²SCAN+rVV10": [-16.2, -14.0, -12.6, -11.5], "rev-vdW-DF2": [-18.1, -15.6, -13.9, -12.6], "optB88-vdW": [-14.2, -12.4, -11.2, -10.3], "HSE06-D3(BJ)": [-16.6, -14.4, -12.9, -11.7], "ωB97M-V": [-14.9, -13.0, -11.7, -10.7], "spread": [3.9, 3.2, 2.7, 2.3]}, "log10_rate_per_site_per_second_if_it_were_the_only_reaction": {"r²SCAN+rVV10": [-12.0, -9.9, -8.5, -7.4], "rev-vdW-DF2": [-13.9, -11.4, -9.7, -8.5], "optB88-vdW": [-10.0, -8.3, -7.1, -6.3], "HSE06-D3(BJ)": [-12.4, -10.3, -8.8, -7.7], "ωB97M-V": [-10.7, -8.8, -7.6, -6.6], "spread": [3.9, 3.1, 2.6, 2.2]}}, {"equation": "O–H* + Ru(dmbd)(CO)₃ → O–Ru(CO)₃(dmbd·H)*", "note": "By r²SCAN+rVV10 at 150 °C its product mostly falls back, so its rate rests on the assumed further step, and would be higher if that is quicker.", "vibrations": "calculated", "over_its_transition_state_from_the_bound_molecule": {"log10_prefactor_per_second_at_250_C": 12.5, "arrhenius_activation_energy_eV_at_250_C": {"r²SCAN+rVV10": 1.23, "rev-vdW-DF2": 1.18, "optB88-vdW": 1.18, "HSE06-D3(BJ)": 1.26, "ωB97M-V": 1.23}, "log10_rate_constant_per_second": {"r²SCAN+rVV10": [-2.1, 0.7, 2.6, 4.0], "rev-vdW-DF2": [-1.5, 1.2, 3.0, 4.3], "optB88-vdW": [-1.5, 1.2, 3.0, 4.3], "HSE06-D3(BJ)": [-2.5, 0.4, 2.3, 3.8], "ωB97M-V": [-2.1, 0.7, 2.6, 4.0], "spread": [1.0, 0.8, 0.7, 0.5]}}, "log10_reverse_rate_constant_per_second": {"r²SCAN+rVV10": [1.4, 3.7, 5.2, 6.4], "rev-vdW-DF2": [2.6, 4.6, 6.0, 7.1], "optB88-vdW": [1.7, 4.0, 5.5, 6.6], "HSE06-D3(BJ)": [2.1, 4.3, 5.7, 6.8], "ωB97M-V": [1.5, 3.8, 5.3, 6.4], "spread": [1.2, 0.9, 0.8, 0.7]}, "log10_rate_of_first_reaching_its_product_per_site_per_second": {"r²SCAN+rVV10": [-9.3, -7.9, -6.9, -6.2], "rev-vdW-DF2": [-10.5, -8.8, -7.7, -6.9], "optB88-vdW": [-7.4, -6.3, -5.6, -5.1], "HSE06-D3(BJ)": [-9.8, -8.3, -7.2, -6.4], "ωB97M-V": [-9.0, -7.7, -6.7, -6.0], "spread": [3.1, 2.5, 2.1, 1.8]}, "log10_rate_per_site_per_second_if_it_were_the_only_reaction": {"r²SCAN+rVV10": [-10.7, -11.5, -12.1, -12.5], "rev-vdW-DF2": [-13.1, -13.5, -13.8, -13.9], "optB88-vdW": [-9.1, -10.3, -11.1, -11.6], "HSE06-D3(BJ)": [-11.9, -12.5, -12.9, -13.2], "ωB97M-V": [-10.6, -11.5, -12.0, -12.5], "spread": [4.0, 3.2, 2.7, 2.3]}}]}, "notes_on_the_results": {"doubts": ["The crystal's own narrow channels run straight through the slab, to its held back. Its lowest empty level lies at its back."]}, "run_times": ["placing of the adsorbate's starts, by geometry alone: 7 s on 4 vCPUs (AMD EPYC).", "relaxations with a learned potential, and not DFT, 2 runs (173 atoms): 1 to 50 s each on one shared H100.", "anneals by molecular dynamics, and relaxations with a learned potential, and not DFT, 3 runs (171 to 173 atoms): 20 to 68 s each on one shared H100.", "search for poses with the learned potential PET-MAD-S 1.6.0 and D3 (173 atoms): 2,913 s on 16 vCPUs (AMD EPYC).", "r²SCAN+rVV10 relaxation, with the learned potential PET-MAD choosing the steps, 14 runs (150 to 173 atoms): 42 to 379 s each on 16 vCPUs (AMD EPYC, Intel Xeon).", "r²SCAN+rVV10 single point, with a search for lower electronic states, 18 runs (150 to 173 atoms): 46 to 233 s each on 16 vCPUs (AMD EPYC, Intel Xeon).", "r²SCAN+rVV10 relaxation of a molecule in the DFT code, with the learned potential PET-MAD choosing the steps (23 atoms): 43 s on 16 vCPUs (AMD EPYC).", "r²SCAN+rVV10 single point of a molecule in the DFT code, with a search for lower electronic states (23 atoms): 45 s on 16 vCPUs (AMD EPYC).", "search for the step's paths with the learned potential PET-MAD and D3(BJ), 3 runs (173 atoms): 4,501 to 9,228 s each on 16 vCPUs (AMD EPYC).", "first guesses at the step's saddles with the learned potential PET-MAD and D3(BJ), 3 runs (173 atoms): 910 to 1,341 s each on 16 vCPUs (AMD EPYC).", "searches for saddles and their ends with a learned potential, and not DFT, 8 runs (173 atoms): 31 to 696 s each on one shared H100.", "turning groups about their bonds, with no energies, 2 runs: 4 s each on 4 vCPUs (AMD EPYC).", "checks of the proposed structures with the learned potential PET-MAD and D3(BJ), 2 runs (173 atoms): 576 to 696 s each on 8 vCPUs (AMD EPYC).", "r²SCAN+rVV10 search for saddles and their ends in the DFT code, with the learned potential PET-MAD choosing the steps, 2 runs (173 atoms): 2,126 to 7,595 s each on 16 vCPUs (AMD EPYC).", "rev-vdW-DF2 single point of a molecule in the DFT code, with a search for lower electronic states (23 atoms): 19 s on 16 vCPUs (AMD EPYC).", "optB88-vdW single point of a molecule in the DFT code, with a search for lower electronic states (23 atoms): 19 s on 16 vCPUs (AMD EPYC).", "HSE06-D3(BJ) single point of a molecule in the DFT code, with a search for lower electronic states (23 atoms): 10 s on one H200.", "ωB97M-V single point of a molecule in the DFT code, with a search for lower electronic states (23 atoms): 23 s on one H200.", "rev-vdW-DF2 single point, with a search for lower electronic states, 2 runs (150 to 173 atoms): 41 to 102 s each on 16 vCPUs (AMD EPYC, Intel Xeon).", "optB88-vdW single point, with a search for lower electronic states, 2 runs (150 to 173 atoms): 40 to 73 s each on 16 vCPUs (AMD EPYC).", "HSE06-D3(BJ) single point, with a search for lower electronic states, 2 runs (150 to 173 atoms): 14 to 17 s each on one H200.", "ωB97M-V single point, with a search for lower electronic states, 2 runs (150 to 173 atoms): 26 to 47 s each on one H200.", "rev-vdW-DF2 single points on 4 structures in the DFT code, with a search for lower electronic states, 2 runs (173 atoms): 256 to 283 s each on 16 vCPUs (AMD EPYC).", "optB88-vdW single points on 4 structures in the DFT code, with a search for lower electronic states, 2 runs (173 atoms): 288 to 296 s each on 16 vCPUs (AMD EPYC, Intel Xeon).", "HSE06-D3(BJ) single points on 4 structures in the DFT code, with a search for lower electronic states, 2 runs (173 atoms): 53 to 54 s each on one H200.", "ωB97M-V single points on 4 structures in the DFT code, with a search for lower electronic states, 2 runs (173 atoms): 147 to 169 s each on one H200.", "r²SCAN+rVV10 relaxation of a molecule in the DFT code, with the learned potential PET-MAD choosing the steps (2 atoms): 37 s on 8 vCPUs (Intel Xeon).", "r²SCAN+rVV10 single point of a molecule in the DFT code, with a search for lower electronic states (2 atoms): 27 s on 8 vCPUs (Intel Xeon).", "rev-vdW-DF2 single point of a molecule in the DFT code, with a search for lower electronic states (2 atoms): 15 s on 8 vCPUs (Intel Xeon).", "optB88-vdW single point of a molecule in the DFT code, with a search for lower electronic states (2 atoms): 16 s on 8 vCPUs (Intel Xeon).", "HSE06-D3(BJ) single point of a molecule in the DFT code, with a search for lower electronic states (2 atoms): 31 s on 8 vCPUs (Intel Xeon).", "ωB97M-V single point of a molecule in the DFT code, with a search for lower electronic states (2 atoms): 82 s on 8 vCPUs (Intel Xeon).", "r²SCAN+rVV10 force constants by finite differences in the DFT code, 10 runs (23 to 173 atoms): 175 to 1,098 s each on 16 vCPUs (AMD EPYC)."]}